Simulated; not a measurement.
{"material": "amorphous Si at 2.285 g/cm³", "nominal_atomic_percent": {"Si": 100.0}, "how_its_cells_were_made": "Learned potentials (NEPs) cooled 6 melts of about 100 atoms (starting temperature 1800 to 2000 K) at 1.6 to 100 K/ps, at the stated density. Of several coolings of each, the amorphous one of lowest energy was annealed by the learned potential PET-MAD. The amorphous ones were 6 from NEP89. VASP, in r²SCAN+rVV10 without spin, then relaxed each glass's atoms at 0 K. Springs hindered gas molecules from forming while it was hot. The density is an input. So fast a quench leaves far more dangling bonds than a real film has, and the composition may really crystallise or unmix.", "cell": "Number 5 of 6. One cell's values scatter about the glass's.", "atoms_in_the_cell": {"Si": 100}, "structure": {"method": "A learned potential's quench, last relaxed in r²SCAN+rVV10 by our DFT code.", "cubic_cell_side_angstrom": 12.685, "positions_angstrom": {"Si": [[3.53, 10.02, 3.18], [1.43, 2.1, 2.5], [3.81, 8.37, 4.77], [2.42, 11.6, 0.11], [1.96, 6.24, 9.3], [5.85, 2.36, 7.93], [9.16, 6.28, 6.46], [0.34, 11.25, 9.78], [1.96, 5.56, 1.35], [8.84, 10.91, 2.35], [7.59, 6.65, 11.2], [1.05, 2.01, 11.53], [8.79, 0.38, 5.21], [8.18, 8.76, 1.46], [0.84, 9.42, 6.73], [2.1, 9.61, 1.36], [7.23, 5.81, 7.58], [1.54, 7.74, 5.21], [3.53, 11.85, 10.71], [11.86, 1.67, 5.05], [12.39, 9.19, 10.76], [12.43, 5.94, 2.32], [5.26, 3.62, 2.25], [2.13, 10.62, 8.28], [4.43, 2.74, 9.72], [9.6, 7.61, 12.57], [2.18, 3.22, 0.55], [12.44, 8.01, 3.52], [6.92, 0.76, 3.82], [9.81, 2.44, 5.68], [9.03, 12.48, 11.21], [4.99, 8.43, 8.62], [7.48, 7.3, 3.24], [8.63, 9.41, 9.58], [10.17, 11.21, 4.21], [6.82, 11.18, 3.49], [2.49, 7.59, 0.21], [2.29, 3.53, 6.35], [3.24, 0.9, 3.43], [10.9, 11.88, 12.51], [1.18, 2.05, 7.88], [7.5, 3.83, 1.75], [3.98, 11.58, 6.96], [5.8, 12.37, 10.37], [1.79, 8.1, 10.74], [8.49, 8.12, 5.14], [12.02, 1.01, 2.82], [4.78, 7.36, 0.44], [0.91, 11.32, 5.4], [3.07, 11.75, 4.78], [5.37, 5.79, 11.58], [10.38, 5.6, 1.0], [0.02, 0.34, 6.73], [0.43, 12.45, 11.87], [11.99, 3.48, 8.61], [9.95, 3.61, 12.13], [10.39, 7.98, 10.27], [12.66, 5.66, 8.16], [11.38, 12.21, 8.47], [4.39, 2.23, 0.57], [5.85, 1.92, 11.44], [7.12, 7.66, 9.11], [8.51, 4.6, 10.59], [11.64, 2.7, 10.78], [8.81, 5.41, 2.79], [10.6, 8.95, 4.81], [0.91, 3.1, 4.5], [10.03, 0.28, 1.72], [9.73, 10.66, 7.95], [3.93, 6.45, 7.99], [2.52, 1.34, 9.79], [4.67, 3.34, 6.14], [0.99, 5.59, 6.07], [3.95, 5.03, 9.88], [12.34, 11.53, 3.46], [12.14, 4.88, 4.37], [9.82, 4.67, 4.82], [3.97, 0.08, 1.41], [9.81, 2.75, 7.96], [8.08, 1.58, 1.98], [7.33, 10.72, 11.1], [3.42, 9.59, 9.91], [10.22, 1.12, 9.63], [12.61, 9.75, 2.01], [10.75, 7.02, 8.11], [11.23, 9.04, 7.03], [5.04, 2.23, 4.12], [5.3, 5.59, 6.23], [5.27, 6.69, 4.12], [7.04, 9.98, 5.56], [11.24, 9.55, 0.12], [4.95, 9.48, 6.51], [6.87, 4.11, 12.14], [7.9, 11.72, 6.89], [5.26, 10.84, 1.85], [7.77, 3.75, 8.54], [6.25, 9.38, 0.29], [4.24, 5.75, 2.24], [5.95, 12.67, 7.99], [8.27, 1.68, 12.39]]}}, "density": {"method": "It's an input.", "g_per_cm3": 2.29}, "pressure": {"method": "The static pressure at that density, in r²SCAN+rVV10 by our DFT code.", "known_error": "It was within 1.5 GPa of VASP's in 19 films. It depends on the quench, and isn't a prediction of a deposited film's stress.", "gpa": -0.2}, "thermal_conductivity": {"method": "Calculated by the harmonic theory of Allen and Feldman, in r²SCAN+rVV10 without spin, by our plane-wave PAW DFT code. That relaxed the cell's atoms again at its volume, to 0.003 eV/Å, and found its force constants by perturbation theory, at 500 eV and the k-point (¼, ¼, ¼). They were interpolated to 4×4×4 wavevectors, with the long-ranged forces of the Born charges. A mode's diffusivity sums its couplings to the others by the heat flux, and we gave that sum's delta function a Gaussian's standard deviation of 1.1 meV, which is four spacings of the lower half of the modes. The modes have Bose–Einstein statistics, and the structure is frozen at every temperature. Anharmonicity, the long free paths of sound waves, any electrons' heat and a film's interfaces are left out.", "known_error": "It failed its check, and can read far too low. For 17 films of silicon nitride, silicon and carbon at room temperature, it gave a median 0.7 of the measured value, and 0.4 to 1.0 for eight in ten. It told them apart no better than one constant does. Hydrogenated silicon came out at a third of the measured value, and a bulk diamond-like carbon at under a tenth. Three carbon films read 0.8 to 1.5 at room temperature, and 0.4 to 0.9 at 100 K.", "cautions": ["Some of these results are doubtful; see the notes after them."], "at_300_k_w_per_m_k": 0.807, "along_x_y_and_z_at_300_k_w_per_m_k": [0.867, 0.809, 0.746], "by_temperature_w_per_m_k": {"100 K": 0.485, "150 K": 0.64, "200 K": 0.726, "250 K": 0.776, "300 K": 0.807, "400 K": 0.841, "500 K": 0.858, "600 K": 0.867}, "notes_on_the_results": {"cautions": ["In this cell, halving or doubling the Gaussian changes the value at 300 K by 14%.", "In this cell, halving or doubling the Gaussian changes the value at 100 K by 19%."]}}, "dielectric_response": {"method": "Perturbation theory in r²SCAN+rVV10 by our DFT code, on a shifted 2×2×2 mesh, with the ions' part from the harmonic modes at Γ. One soft mode can dominate that part in a cell.", "known_error": "These weren't checked against measurements, and defect levels in a quenched cell's gap can inflate them. In 16 cells the electronic constant was a median 7% above that of a method in VASP, and the static one 11%.", "electronic_dielectric_constant": 18.7, "static_dielectric_constant": 20.7, "mean_born_charges_e": {"Si": 0.0}}, "run_times": ["r²SCAN+rVV10 relaxation, perturbation theory with a field and Allen–Feldman sums in our DFT code (100 atoms): 1,673 s on 16 vCPUs (AMD EPYC)."]}